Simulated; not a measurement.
{"formula": "Sc2SbS", "space_group": "R-3m", "property": "plasma frequency and Fermi velocity", "method": {"name": "r²SCAN", "program": "The DFT code and BoltzTraP2 26.3.1", "known_error": "In our tests on 28 metals, its plasma frequencies missed the measured ones by 13% in the median and were mostly too high, most of all in the magnets Fe and FeSn, at 1.7 and 2.6 times the measured."}, "notes": ["BoltzTraP2 interpolated the bands from 290 irreducible k-points. The sums over the Fermi surface are at 300 K, without spin–orbit coupling. The plasma frequency is Drude's, unscreened. All electrons are taken to have one mean free path λ, which isn't calculated. Correlations that make electrons heavier are left out."], "caution": "The crystal's structure or ground state is in some doubt; see the notes after the results.", "structure": {"cell": {"a": 3.886, "c": 19.546}, "sites": [["Sc", "6c", 0, 0, 0.2403], ["Sb", "3a", 0, 0, 0], ["S", "3b", 0, 0, 0.5]], "relaxed_in": "r²SCAN", "starting_structure": "a calculated one from the Alexandria database"}, "values": {"plasma_frequency_eV": 3.87, "rms_fermi_velocity_1e5_m_per_s": 5.08, "resistivity_times_mean_free_path_1e-16_ohm_m2": 17.2, "lowest_plasma_frequency_eV": 3.04, "highest_plasma_frequency_eV": 4.23, "resistivity_times_mean_free_path_along_best_axis_1e-16_ohm_m2": 14.6, "resistivity_times_mean_free_path_along_worst_axis_1e-16_ohm_m2": 27.1}, "ground_state": {"method": "r²SCAN", "program": "dft", "energy_above_hull_meV_per_atom": 75, "magnetic_order": "none"}, "notes_on_the_results": {"notes": ["The plasma frequency is 4.23 eV in the ab plane and 3.04 along c, with a root mean square of 3.87. On their own k-mesh, these sums have 0.47 states per eV and atom at the Fermi level.", "The resistivity times λ is 14.6 × 10⁻¹⁶ Ω m² in the ab plane and 27.1 along c, with a harmonic mean of 17.2.", "The remaining notes are on the crystal's structure and ground state.", "The crystal lies 75 meV per atom above another structure of this formula, one from OQMD in space group Pnma."]}, "run_times": {"this_property": ["r²SCAN single point with band energies, 3 runs (4 atoms, 500 k-points): from 7 s (bands at 290 k-points) to 12 s (bands at 320 k-points) on 4 vCPUs (AMD EPYC), summing to 28 s.", "BoltzTraP2, band interpolation and Boltzmann transport, 2 runs (4 atoms, 5 bands): 6 s (98 irreducible k-points) and 7 s (290 irreducible k-points) on 4 vCPUs (AMD EPYC).", "Together these used 2.7 vCPU-minutes."]}}